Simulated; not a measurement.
{"formula": "SrCu2Zn10", "space_group": "Fmmm", "property": "optical response and colour of a metal", "method": {"name": "r²SCAN", "program": "dft", "known_error": "In our tests on 21 metals, its reflectance near 633 nm missed the measured one by 4 percentage points in the median, but by 19 to 28 in copper, TiN and AuAl₂, and in an earlier test by 38 in VN."}, "notes": ["The spectrum is that of independent particles, without local fields or spin–orbit coupling. The free electrons' damping isn't calculated, but taken as 0.1 eV. The transitions between bands are smeared by 0.1 eV, and their lifetimes, which would smooth peaks and dips, are left out.", "A reflectance is a flat surface's at normal incidence, and the colour is that of its mirror reflection in daylight. They and ε are means over polarisations. The film is free-standing and has that mean ε, and the sunlight is AM1.5G. The sphere is far smaller than the wavelength, and a value for a range is a mean over photon energy.", "The lowest plasmon is taken as the first energy at which ε₁ rises through zero with an ε₂ under 2, or under 5 if that zero is sharp. The strongest peak of energy loss can lie far higher. Over 8 eV ε₁ often grazes zero, so the plasmon can be many eV wide, and another zero could have counted. Its energy hasn't been tested against measurement."], "values": {"unscreened_plasma_energy_of_free_electrons_eV": 5.9, "least_unscreened_plasma_energy_over_polarisations_eV": 5.48, "polarisation_of_plasmon_and_onset": "along a", "lowest_plasmon_eV": 11.85, "interband_onset_eV": null, "reflectance_percent": {"450 nm": 71, "550 nm": 72, "633 nm": 73, "650 nm": 73}, "permittivity_at_633_nm": {"ε1": -17, "ε2": 25}, "interband_ε2": {"0.5 eV": 132, "0.75 eV": 79, "1 eV": 43, "1.25 eV": 30, "1.5 eV": 25, "2 eV": 23, "3 eV": 11, "5 eV": 4.1}, "plasmonic_quality_−ε1/ε2_at_633_nm": 0.69, "colour_CIELAB": {"L*": 88, "a*": 1, "b*": 1, "C*": 1}, "sunlight_absorbed_by_an_opaque_piece_percent": 24, "daylight_through_a_10_nm_film_percent": 18, "width_of_hyperbolic_range_eV": 0.0, "absorption_of_a_small_sphere_in_water_um2_per_um3": {"400 to 700 nm": 12, "700 to 1350 nm": 2.9}, "mean_interband_ε2_from_800_to_2500_nm": 55}, "structure": {"cell": {"a": 4.97, "b": 12.638, "c": 12.73}, "sites": [["Sr", "4a", 0, 0, 0], ["Cu", "8d", 0.25, 0, 0.25], ["Zn", "8e", 0.25, 0.25, 0], ["Zn", "16m", 0, 0.1119, 0.3818], ["Zn", "16m", 0, 0.1739, 0.1805]], "relaxed_in": "r²SCAN", "starting_structure": "a calculated one from the Alexandria database"}, "ground_state": {"method": "r²SCAN", "program": "dft", "energy_above_hull_meV_per_atom": 71, "magnetic_order": "none"}, "notes_on_the_results": {"notes": ["The free electrons' plasma energy is 5.90 eV (6.6 along a, 5.5 along b and 5.5 along c). The plasmon is given for light polarised along a, where the crystal conducts best. With the transitions between bands, the lowest plasmon lies at 11.85 eV, where that polarisation's ε₁ rises through zero and ε₂, with the free electrons' part, is 0.88.", "For light polarised along a, the ε₂ of the transitions between bands is already over 1 at 0.3 eV, the lowest energy that is looked at, so no onset is given. A clear window, in which it stays under 1 just above the plasmon, is looked for only where the plasmon lies under 5 eV.", "At 633 nm, depending on the polarisation, it reflects 78% along a, 70% along b and 71% along c, a contrast of 8 points.", "The absorption of a small sphere of it in water has no strong, clear peak between 0.5 and 5 eV, but rises to 119 μm² per μm³ by 5 eV. The sphere's plasmon needs ε₁ near −3.5 and a small ε₂."]}, "run_times": {"this_property": ["r²SCAN single point with independent-particle optics (13 atoms, 375 k-points, 153 bands, k·p interpolation between the k-points): 1.7 min on 4 vCPUs (AMD EPYC)."]}}